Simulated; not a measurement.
{"reaction": "BMe2(NMe2) → BHMe2 + MeN=CH2", "what": "β-Hydride elimination from NMe2 in (dimethylamino)dimethylborane, in the gas", "ligands": {"Me": "methyl", "NMe2": "dimethylamido"}, "about": "Each species is calculated as one uncharged molecule in vacuum, in its lowest form found, whatever its form in a real solid, liquid or vapour. Molecules are chosen to fill series, and some have never been made.", "series": ["β-Hydride elimination from NMe2 in MMe2(NMe2), in the gas", "β-Hydride elimination from X in BMe2X, in the gas", "β-Hydride elimination from NMe2 in B(NMe2)Z2, in the gas"], "method": {"program": "The DFT code, in Gaussian basis sets, with all electrons and scalar relativity (X2C).", "structures": "Shapes, conformers and spins were searched with the learned potential OrbMol-v2. The lowest few of each spin were then relaxed in PBE0-D3(BJ), which also gave the harmonic vibrations. That used x2c-TZVPPall on C and H, and the energies' basis on other atoms.", "energies": "Single points on those structures, each with a search for lower electronic states, in x2c-TZVPPall (quadruple zeta from K on) with added diffuse functions, and with no counterpoise correction. Open shells are unrestricted, and so is a singlet where that lowers it. Each species has the spin that is lowest in ωB97M-V, which is the main method. ωB97M(2) is a double hybrid.", "CCSD(T)": "On restricted Hartree–Fock orbitals, in x2c-TZVPPall, plus MP2's change on going to x2c-QZVPPall with added diffuse functions. Hf to Hg instead have cc-pwCVTZ-PP and cc-pwCVQZ-PP, with core potentials. The valence is correlated, with any shells just under it, and the rest is frozen. It isn't extrapolated to a complete basis.", "thermal_terms": "An ideal gas at 1 bar, of rigid rotors with PBE0-D3(BJ)'s unscaled harmonic vibrations. The entropy of modes under about 100 cm⁻¹ is damped by Grimme's formula. Only one conformer counts, so entropies and free energies of floppy molecules are rough. All the methods share these terms, and the spin–orbit shift.", "charges_and_bond_orders": "Intrinsic charges and spin populations come from the DFT code's own form of intrinsic atomic orbitals, and bond orders are Wiberg–Mayer indices in similar orbitals.", "spin_orbit_coupling": "Only degenerate radicals' first-order lowering is counted, from their PBE0 orbitals, or for a free atom from the DFT code's built-in PBE atom."}, "check_against_measurements": "This kind of step is unchecked, as the check had no such case. On 16 measured enthalpies of reductive elimination (of H2, CH4, SiH4 or a halogen, mostly from groups 13 and 14), ωB97M-V is off by a mean of 11 kJ/mol (3.7%), and passes the marks that were set beforehand.", "check_of_the_search": "Of 139 random reactions that were searched again, with 2.5 times the effort and other random starts, 0 of 263 species and 2 of 32 saddles came out over 4 kJ/mol lower. The largest fall in a barrier was 41 kJ/mol (13%). The reaction enthalpies moved by a mean of 0.1 kJ/mol (0.04%). That leaves out 1 whose repeat hadn't ended.", "products_less_reactants": {"enthalpy_at_298_K_kJ_per_mol": {"ωB97M-V": 228.0, "PBE0-D3(BJ)": 238.7, "r²SCAN-D4": 229.6, "ωB97M(2)": 230.2, "CCSD(T)": 226.4}, "agreement": "The 5 values agree on its sign. They span 12 kJ/mol, or 5% of ωB97M-V's.", "its_parts_kJ_per_mol": {"ωB97M-V electronic energy": 247.5, "spin–orbit shift": 0.0, "PBE0-D3(BJ) zero-point energy": -22.6, "heating to 298 K": 3.1}, "PBE0-D3(BJ)_entropy_at_298_K_J_per_mol_K": 177, "ωB97M-V_Gibbs_energy_at_1_bar_kJ_per_mol": {"298 K": 175, "500 K": 139, "700 K": 103}, "D3(BJ)_dispersion's_part_of_PBE0's_value_kJ_per_mol": 11.6}, "barrier": {"path": "One step, in the reactant's spin, in which a hydrogen moves from the ligand's β carbon to the centre, through a four-membered ring. No other mechanism was searched, and one may be faster.", "search": "It's the lowest found in 16 tries with the learned potential OrbMol-v2, refined in PBE0-D3(BJ). It was followed downhill to both sides in PBE0-D3(BJ) too.", "check_against_measurements": "This reaction counts as unchecked, as the check had too few cases like it. A check on 9 measured activation energies (of β-hydride elimination from alkyls of B, Al and Ga, and of the decay of SiH4, Si2H6 and GeH4) missed its marks, as only 5 gave a saddle in PBE0. With ωB97M-V added for such saddles, 9 of the same cases give one, and ωB97M-V is off by a mean of 10 kJ/mol (6.3%), and most on Si2H6, whose saddle lies under its products. Its changes between like molecules are 83% off, and too few are clear for a verdict.", "from_the_separate_reactants_to_the_saddle_without_tunnelling": {"enthalpy_at_298_K_kJ_per_mol": {"ωB97M-V": 246.6, "PBE0-D3(BJ)": 247.2, "r²SCAN-D4": 238.4, "ωB97M(2)": 248.7, "CCSD(T)": 246.7}, "agreement": "The 5 values agree on its sign. They span 10 kJ/mol, or 4% of ωB97M-V's.", "its_parts_kJ_per_mol": {"ωB97M-V electronic energy": 259.9, "spin–orbit shift": 0.0, "PBE0-D3(BJ) zero-point energy": -11.7, "heating to 298 K": -1.6}, "PBE0-D3(BJ)_entropy_at_298_K_J_per_mol_K": -7, "ωB97M-V_Gibbs_energy_at_1_bar_kJ_per_mol": {"298 K": 249, "500 K": 249, "700 K": 249}, "D3(BJ)_dispersion's_part_of_PBE0's_value_kJ_per_mol": -1.7}, "saddle_in_PBE0-D3(BJ)": {"imaginary_wavenumber_cm⁻¹": 277, "breaking": [{"bond": "C–H", "length_Å": 2.034, "order": 0.06}, {"bond": "B–N", "length_Å": 1.835, "order": 0.48}], "forming": [{"bond": "B–H", "length_Å": 1.244, "order": 0.82}], "moving_hydrogen's_intrinsic_charge_e": 0.0, "centre's_intrinsic_charge_e": 0.08, "atoms_Å": "B 0.000 0.000 0.000; C -0.771 0.301 1.355; H -1.581 -0.422 1.492; H -1.220 1.298 1.344; H -0.145 0.239 2.250; C -0.738 0.212 -1.401; H -1.575 -0.492 -1.422; H -1.160 1.216 -1.504; H -0.130 -0.001 -2.282; C 1.753 1.797 -1.338; N 1.377 1.211 -0.069; C 2.058 0.201 0.345; H 0.870 2.168 -1.851; H 2.284 1.098 -1.996; H 2.405 2.649 -1.135; H 1.920 -0.153 1.361; H 0.551 -1.115 -0.029; H 2.866 -0.248 -0.242"}}, "rates": {"method": "Transition-state theory for this one path, with no tunnelling or recrossing. It's capped where the step or its reverse would outrun the collisions of hard spheres 5 Å across. It's the forward rate alone, in the high-pressure limit, so a small molecule at a reactor's pressure can be far slower, and a surface far faster. The rates aren't checked against measurements, and an error of 10 kJ/mol changes one 8-fold at 300 °C. The methods share their entropies, whose error can be tenfold too, and isn't in the spread.", "200 °C": {"log10_of_the_rate_per_s": {"ωB97M-V": -14.5, "PBE0-D3(BJ)": -14.6, "r²SCAN-D4": -13.6, "ωB97M(2)": -14.7, "CCSD(T)": -14.5}, "spread_across_methods_in_powers_of_ten": 1.1, "in_ωB97M-V": {"set_by": "the saddle", "ΔH_kJ_per_mol": 246, "log10_of_the_prefactor_of_exp(−ΔH/RT)_per_s": 12.7}}, "300 °C": {"log10_of_the_rate_per_s": {"ωB97M-V": -9.6, "PBE0-D3(BJ)": -9.7, "r²SCAN-D4": -8.9, "ωB97M(2)": -9.8, "CCSD(T)": -9.6}, "spread_across_methods_in_powers_of_ten": 0.9, "in_ωB97M-V": {"set_by": "the saddle", "ΔH_kJ_per_mol": 246, "log10_of_the_prefactor_of_exp(−ΔH/RT)_per_s": 12.8}}, "400 °C": {"log10_of_the_rate_per_s": {"ωB97M-V": -6.2, "PBE0-D3(BJ)": -6.2, "r²SCAN-D4": -5.6, "ωB97M(2)": -6.4, "CCSD(T)": -6.2}, "spread_across_methods_in_powers_of_ten": 0.8, "in_ωB97M-V": {"set_by": "the saddle", "ΔH_kJ_per_mol": 246, "log10_of_the_prefactor_of_exp(−ΔH/RT)_per_s": 12.9}}}, "species": [{"species": "BMe2(NMe2)", "name": "(dimethylamino)dimethylborane", "formula": "C4H12BN", "spin": "singlet", "starts_relaxed": {"by the learned potential": 24, "by DFT, until clearly higher": 1}, "in_PBE0-D3(BJ)": {"bonds_to_the_centre": [{"ligand": "Me", "count": 2, "distances_Å": {"B–C": 1.579}, "bond_order": 1.01, "relaxed_force_constant_N_per_m": 358, "ligand's_intrinsic_charge_e": -0.15}, {"ligand": "NMe2", "count": 1, "distances_Å": {"B–N": 1.405}, "bond_order": 1.34, "relaxed_force_constant_N_per_m": 615, "ligand's_intrinsic_charge_e": -0.01}], "angles_degrees": {"C–B–C": [117], "C–B–N": [120, 123]}, "centre's_charge_e": {"intrinsic": 0.32, "Bader": 2.05}, "dipole_moment_D": 1.2, "highest_filled_level_eV": -6.94, "orbital_gap_eV": 6.73, "zero_point_energy_kJ_per_mol": 423.2, "entropy_at_298_K_J_per_mol_K": 372, "strongest_harmonic_infrared_bands_[cm⁻¹,km/mol]": [[1188, 78], [1340, 98], [1563, 135], [3013, 151], [3050, 77]], "atoms_Å": "B 0.000 0.000 0.000; C -0.668 -0.616 1.291; H -1.332 -1.435 0.995; H -1.325 0.133 1.746; H -0.009 -0.993 2.073; C -0.968 0.544 -1.134; H -2.018 0.418 -0.864; H -0.812 1.609 -1.333; H -0.816 0.028 -2.088; C 2.017 0.639 -1.349; N 1.392 0.079 -0.173; C 2.380 -0.377 0.775; H 1.271 0.981 -2.061; H 2.652 -0.104 -1.844; H 2.656 1.490 -1.083; H 1.910 -0.797 1.659; H 3.023 -1.144 0.329; H 3.027 0.450 1.090"}}, {"species": "BHMe2", "name": "dimethylborane", "formula": "C2H7B", "spin": "singlet", "starts_relaxed": {"by the learned potential": 16, "by DFT, until clearly higher": 1}, "in_PBE0-D3(BJ)": {"bonds_to_the_centre": [{"ligand": "H", "count": 1, "distances_Å": {"B–H": 1.204}, "bond_order": 0.96, "relaxed_force_constant_N_per_m": 354, "ligand's_intrinsic_charge_e": 0.0}, {"ligand": "Me", "count": 2, "distances_Å": {"B–C": 1.557}, "bond_order": 1.06, "relaxed_force_constant_N_per_m": 380, "ligand's_intrinsic_charge_e": -0.13}], "angles_degrees": {"C–B–C": [123], "C–B–H": [118]}, "centre's_charge_e": {"intrinsic": 0.25, "Bader": 1.98}, "dipole_moment_D": 0.44, "highest_filled_level_eV": -8.64, "orbital_gap_eV": 8.03, "zero_point_energy_kJ_per_mol": 221.5, "entropy_at_298_K_J_per_mol_K": 289, "strongest_harmonic_infrared_bands_[cm⁻¹,km/mol]": [[982, 35], [1219, 42], [1331, 179], [2558, 161], [3132, 37]], "atoms_Å": "B 0.000 0.000 0.000; H 0.677 -0.490 -0.867; C 0.039 -0.641 1.418; H 0.971 -0.278 1.878; H 0.131 -1.729 1.409; H -0.776 -0.343 2.082; C -0.872 1.241 -0.353; H -1.757 0.836 -0.868; H -1.240 1.805 0.506; H -0.407 1.918 -1.073"}}, {"species": "MeN=CH2", "name": "N-methylmethanimine", "formula": "C2H5N", "smiles": "C=NC", "spin": "singlet"}], "run_times": ["search over shapes, conformers and spins, with the learned potential OrbMol-v2, 3 runs (8 to 18 atoms): 22 to 61 s each on 4 vCPUs (AMD EPYC).", "PBE0-D3(BJ) relaxations and vibrations, in the DFT code (18 atoms): 76 s on 8 vCPUs (AMD EPYC).", "single points in four functionals, with PBE0's charges and bond orders, in the DFT code, 2 runs (18 atoms): 68 to 74 s each on 8 vCPUs (AMD EPYC).", "PBE0-D3(BJ) relaxations and vibrations, in the DFT code, 2 runs (8 to 10 atoms): 12 to 34 s each on 4 vCPUs (AMD EPYC).", "single points in four functionals, with PBE0's charges and bond orders, in the DFT code, 2 runs (8 to 10 atoms): 23 to 27 s each on 4 vCPUs (AMD EPYC).", "CCSD(T) in a triple-zeta basis, and MP2 in a quadruple-zeta one, in the DFT code, 2 runs (18 atoms): 89 to 110 s each on 16 vCPUs (AMD EPYC).", "CCSD(T) in a triple-zeta basis, and MP2 in a quadruple-zeta one, in the DFT code, 2 runs (8 to 10 atoms): 6 to 8 s each on 8 vCPUs (AMD EPYC).", "search for the saddle point, with the learned potential OrbMol-v2 (18 atoms): 251 s on 4 vCPUs (AMD EPYC).", "PBE0-D3(BJ) saddle search and vibrations, in the DFT code (18 atoms): 226 s on 8 vCPUs (AMD EPYC)."]}